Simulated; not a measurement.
{"formula": "Bi2Te3", "space_group": "R-3m", "property": "a dopant's or impurity's charge states, levels and formation energy", "of": {"defect": "interstitial W"}, "series": ["Guests between the atoms in Bi2Te3 (R-3m)", "W between the atoms in different crystals"], "results": {"r²SCAN+rVV10": {"method": {"name": "r²SCAN+rVV10 supercell at one k-point, searched from several starting structures in PBEsol, corrected for its size, and set against HSE06's band edges, with the energies of the states that are stable or nearly so from a larger supercell of 95 atoms at four k-points", "program": "VASP 6.6.1 for the supercells and the alignment of the band edges, and our DFT code for the host's permittivities, gap in HSE06 and competing phases, with our own scripts for the search, the relaxations and the size correction", "known_error": "As it's run here, against 10 measured levels of interstitials (all in Si or Ge), this method was 0.08 eV off on average, or 7% of the gap (18% at worst), where guessing mid-gap is 27% off. Any that it didn't find in the gap (2) count as at its edge. That passed our mark. As it's run here, against 33 measured levels of 4d and 5d metals on a site (21 in Si or Ge), this method was 0.18 eV off on average, or 14% of the gap (35% at worst), and mostly too high, where guessing mid-gap is 26% off. Any that it didn't find in the gap (5) count as at its edge. That passed our mark. For impurities of all sorts it missed our pass mark in Ge, since it lacked over a fifth of the levels and it often mistook the change from one guest to another: 29 levels were 24% of the gap off on average, and mostly too high. The tests of the method as it's run here weren't blind: the calculation, and our rules for which values count, were refined after results on those cases had been seen, though nothing was fitted to them. Formation energies were checked only for 8 interstitial 3d metals in Si, and were 0.43 eV (16%) from measured ones on average, and mostly too low.", "formation_energies": "They are VASP's, all lowered by 0.08 eV, which is our DFT code's difference from it on single points at a charge of +3, each with its own elements. That is because VASP's PAW files here are lighter."}, "values": {"host_band_gap_in_HSE06_eV": 0.84, "stable_charges": [3, 0], "further_charges_may_be_stable": true, "transition_levels": [{"charges": "+3/0", "above_valence_band_eV": 0.68, "below_conduction_band_eV": 0.16}], "formation_energy_with_fermi_level_at_valence_band_top_eV": {"+5": 1.79, "+4": 1.6, "+3": 1.51, "+2": 2.2, "+1": 3.0, "0": 3.56, "-1": 4.66, "-2": 5.84}, "formation_energy_with_fermi_level_in_mid_gap_eV": 2.78, "growth_for_these_energies": {"favours_the_defect": "most", "chemical_potentials_from_elements_at_0_K_eV": {"W": 0.0}, "in_equilibrium_with": ["elemental W"]}, "unpaired_electrons": {"+3": 3, "0": 0}, "capture_of_a_carrier": {"check_of_the_relaxation_energy": {"method": "r²SCAN+rVV10 in VASP, on its own structures, corrected for each cell's size", "in_the_first_supercell_at_one_k_point_eV": 0.51, "in_95_atoms_with_four_k_points_eV": 0.29, "note": "With those four the defect's level is a partly filled band, which can hide a real Jahn–Teller distortion, so that cell's value may itself be too low."}, "doubt": "In r²SCAN+rVV10 a larger supercell with four k-points makes the relaxation energy 43% lower. With those four the defect's level is a partly filled band, which can hide a real Jahn–Teller distortion, so that cell's value may itself be too low. Neither cell's value is known to be right. This capture's own is the first cell's, so it and the distance, Huang–Rhys factor, barrier and emission that go with it can't be trusted. The zero-phonon line doesn't depend on it.", "charge_before": 0, "captures": "hole", "zero_phonon_line_eV": 0.56, "relaxation_energy_eV": 0.51, "mean_phonon_energy_meV": null, "huang_rhys_factor": null, "classical_barrier_to_nonradiative_capture_eV": null, "emission_peak_if_radiative_eV": null, "emission_width_at_300_K_eV": null}}, "bader_charges": {"method": "Bader's partition of r²SCAN+rVV10's density in our DFT code, on VASP's structures and spins, in units of e. They are usually much smaller than formal charges.", "by_the_cell's_charge": {"+3": {"guest": 0.87, "nearest_neighbours": [{"element": "Bi", "count": 2, "mean_charge": 0.79, "in_the_perfect_crystal": 0.74}, {"element": "Te", "count": 6, "mean_charge": -0.45, "in_the_perfect_crystal": -0.42}]}, "0": {"guest": 0.47, "nearest_neighbours": [{"element": "Bi", "count": 3, "mean_charge": 0.53, "in_the_perfect_crystal": 0.74}, {"element": "Te", "count": 4, "mean_charge": -0.55, "in_the_perfect_crystal": -0.6}]}}}, "second_code": {"method": "Our DFT code repeated the stable states in r²SCAN+rVV10 as single points on VASP's structures and spins, with its own PAW files and its own energies of the elements. It then searched each for a lower electronic state, with the spin free and the atoms held. The structures, the band edges, any change in a larger supercell and any hydrogen-like estimate are taken from the first calculation, so those aren't checked.", "levels_above_valence_band": {"(+3/0)": {"VASP_eV": 0.68, "dft_eV": 0.7, "difference_as_percent_of_the_gap": 2.3}}, "formation_energy_from_the_elements_in_mid_gap": {"VASP_eV": 2.86, "dft_eV": 2.78, "difference_as_percent": -2.7}, "search_by_charge": {"+3": "It found no state more than 0.05 eV lower.", "0": "It found no state more than 0.05 eV lower."}}}, "HSE06": {"method": {"name": "HSE06 supercell at one k-point, with the atoms relaxed from where r²SCAN+rVV10 left them after a search in PBEsol, and corrected for its size, with r²SCAN+rVV10's changes of energy in a larger supercell of 95 atoms at four k-points", "program": "Our DFT code, after the semilocal runs in VASP 6.6.1, with our own scripts for the search, the relaxations and the size correction", "known_error": "As it's run here, against 9 measured levels of interstitials (all in Si or Ge), this method was 0.13 eV off on average, or 12% of the gap (28% at worst), where guessing mid-gap is 26% off. Any that it didn't find in the gap (2) count as at its edge. That missed our pass mark, since it lacked over a fifth of the levels. It gave no value for 1 more. As it's run here, against 33 measured levels of 4d and 5d metals on a site (21 in Si or Ge), this method was 0.12 eV off on average, or 10% of the gap (32% at worst), and mostly too high, where guessing mid-gap is 26% off. Any that it didn't find in the gap (6) count as at its edge. That passed our mark. For impurities of all sorts it missed our pass mark in Ge, since it lacked over a fifth of the levels and it often mistook the change from one guest to another: 30 levels were 24% of the gap off on average, and mostly too high. The tests of the method as it's run here weren't blind: the calculation, and our rules for which values count, were refined after results on those cases had been seen, though nothing was fitted to them."}, "values": {"host_band_gap_eV": 0.86, "stable_charges": null, "transition_levels": [{"charges": "+3/0", "above_valence_band_eV": null, "below_conduction_band_eV": null}]}}, "DD-RSH-CAM": {"method": {"name": "DD-RSH-CAM supercell at one k-point, with the atoms relaxed from where r²SCAN+rVV10 left them after a search in PBEsol, and corrected for its size, with r²SCAN+rVV10's changes of energy in a larger supercell of 95 atoms at four k-points", "program": "Our DFT code, after the semilocal runs in VASP 6.6.1, with our own scripts for the search, the relaxations and the size correction", "known_error": "As it's run here, against 9 measured levels of interstitials (all in Si or Ge), this method was 0.23 eV off on average, or 20% of the gap (54% at worst), and mostly too high, where guessing mid-gap is 26% off. Any that it didn't find in the gap (2) count as at its edge. That missed our pass mark, since it lacked over a fifth of the levels. It gave no value for 1 more. As it's run here, against 31 measured levels of 4d and 5d metals on a site (21 in Si or Ge), this method was 0.17 eV off on average, or 13% of the gap (32% at worst), and mostly too high, where guessing mid-gap is 25% off. Any that it didn't find in the gap (6) count as at its edge. That passed our mark. It gave no value for 2 more. For impurities of all sorts it missed our pass mark in Ge, since it lacked over a fifth of the levels and it often mistook the change from one guest to another: 30 levels were 23% of the gap off on average, and mostly too high. The tests of the method as it's run here weren't blind: the calculation, and our rules for which values count, were refined after results on those cases had been seen, though nothing was fitted to them."}, "values": {"host_band_gap_eV": 0.7, "stable_charges": null, "transition_levels": [{"charges": "+3/+2", "above_valence_band_eV": 0.65, "below_conduction_band_eV": 0.05}, {"charges": "+2/0", "above_valence_band_eV": null, "below_conduction_band_eV": null}]}}}, "formation_energy_from_the_elements_in_mid_gap": {"about": "The guest comes from its element at 0 K, and any atom that it replaces returns to its own, so no compound limits their chemical potentials. The Fermi level is in the middle of HSE06's gap, and each method has its own lowest charge there. The elements have r²SCAN's structures and magnetic orders in each method, but for weak moments and moves worth under 0.05 eV, and any change that r²SCAN found in a larger supercell is added in each. Unless it's noted otherwise, the r²SCAN and rev-vdW-DF2 values are VASP's, shifted by our DFT code's difference from it on single points in r²SCAN. The HSE06 value comes from the same code and supercells as its levels, with no dispersion forces. The rev-vdW-DF2 value comes from single points in VASP on r²SCAN's structures and spins, at each charge within 0.5 eV of the lowest in r²SCAN. HSE06's and rev-vdW-DF2's formation energies haven't been checked against measurements.", "r²SCAN+rVV10": {"program": "VASP, shifted towards our DFT code", "charge": 3, "energy_eV": 2.78}, "HSE06": {"no_value": "It isn't settled in this method."}, "rev-vdW-DF2": {"program": "VASP, shifted towards our DFT code", "charge": 3, "energy_eV": 3.06}, "agreement": {"on_the_sign": "they agree", "spread_eV": 0.28, "spread_as_percent_of_the_mean_size": 10}}, "explaining_quantities": {"about": "These are for the first supercell, and the charges that came out stable, except those whose energy is only an estimate. Each functional relaxes from the last one's structure, and stops once it's predicted to gain under 8 meV more (16 in r²SCAN, after its first step), so distances may be a few hundredths of an Å off its own minimum, or still the last one's. One k-point can split bonds that should be equal, by as much as 6% for a soft centre in a narrow gap, and so a splitting of that size doesn't show a real distortion. A guest's move off its site may be false too. Orbitals are Kohn–Sham ones at the supercell's one k-point, which misses the band edges, and count from that functional's own valence-band top with no correction for the cell's charge, so they aren't transition levels. The nearest atoms needn't all be bonded.", "host_band_edges_on_r²SCAN+rVV10's_structure_with_the_mean_potentials_aligned": {"r²SCAN+rVV10": {"valence_band_top_eV": 0.0, "conduction_band_bottom_eV": 0.66}, "HSE06": {"valence_band_top_eV": -0.18, "conduction_band_bottom_eV": 0.66}}, "host_static_permittivity_in_r²SCAN_principal_values": [23.5, 102.9, 102.9], "r²SCAN+rVV10": {"moments_and_shares": "within VASP's atomic spheres", "by_charge": {"+3": {"nearest_atoms_Å": {"Te": [2.83, 2.83, 2.83, 2.84, 2.85, 2.85], "Bi": [3.42, 3.42]}, "largest_move_of_a_host_atom_Å": 0.25, "the_cell's_moment_μB": 3, "moment_on_the_guest_μB": 2.29, "highest_filled_orbital": {"eV": -0.17, "percent_on_the_guest": 42}, "lowest_empty_orbital": {"eV": 0.7, "percent_on_the_guest": 38}}, "0": {"nearest_atoms_Å": {"Te": [2.46, 2.9, 2.94, 2.96], "Bi": [2.82, 2.83, 2.84]}, "largest_move_of_a_host_atom_Å": 0.49, "the_cell's_moment_μB": 0, "highest_filled_orbital": {"eV": 0.19, "percent_on_the_guest": 40}, "lowest_empty_orbital": {"eV": 0.93, "percent_on_the_guest": 27}}}}, "HSE06": {"moments_and_shares": "Hirshfeld's and Voronoi's, in our DFT code", "by_charge": {"+3": {"is_settled": false, "nearest_atoms_Å": {"Te": [2.82, 2.82, 2.83, 2.83, 2.84, 2.84], "Bi": [3.43, 3.43]}, "largest_move_of_a_host_atom_Å": 0.25, "the_cell's_moment_μB": 3, "moment_on_the_guest_μB": 2.25, "highest_filled_orbital": {"eV": -0.2, "percent_on_the_guest": 18}, "lowest_empty_orbital": {"eV": 1.08, "percent_on_the_guest": 22}}, "0": {"is_settled": false, "nearest_atoms_Å": {"Te": [2.45, 2.9, 2.94, 2.95], "Bi": [2.82, 2.83, 2.84]}, "largest_move_of_a_host_atom_Å": 0.51, "the_cell's_moment_μB": 0, "highest_filled_orbital": {"eV": 0.19, "percent_on_the_guest": 26}, "lowest_empty_orbital": {"eV": 1.29, "percent_on_the_guest": 15}}}}, "DD-RSH-CAM": {"moments_and_shares": "Hirshfeld's and Voronoi's, in our DFT code", "by_charge": {"+3": {"is_settled": false, "nearest_atoms_Å": {"Te": [2.83, 2.83, 2.83, 2.83, 2.85, 2.85], "Bi": [3.42, 3.42]}, "largest_move_of_a_host_atom_Å": 0.25, "the_cell's_moment_μB": 3, "moment_on_the_guest_μB": 2.29, "highest_filled_orbital": {"eV": -0.28, "percent_on_the_guest": 12}, "lowest_empty_orbital": {"eV": 0.87, "percent_on_the_guest": 22}}, "+2": {"is_settled": false, "nearest_atoms_Å": {"Te": [2.75, 2.82, 2.83, 2.88, 2.89, 2.98], "Bi": [2.89]}, "largest_move_of_a_host_atom_Å": 0.26, "the_cell's_moment_μB": 2, "moment_on_the_guest_μB": 1.66, "highest_filled_orbital": {"eV": 0.07, "percent_on_the_guest": 25}, "lowest_empty_orbital": {"eV": 0.9, "percent_on_the_guest": 20}}, "0": {"is_settled": false, "nearest_atoms_Å": {"Te": [2.45, 2.9, 2.94, 2.95], "Bi": [2.82, 2.83, 2.83]}, "largest_move_of_a_host_atom_Å": 0.49, "the_cell's_moment_μB": 0, "highest_filled_orbital": {"eV": 0.13, "percent_on_the_guest": 27}, "lowest_empty_orbital": {"eV": 1.06, "percent_on_the_guest": 14}}}}}, "structure": {"host": {"relaxed_in": "r²SCAN+rVV10", "relaxed_by": "our DFT code", "cell": {"a": 4.395, "c": 31.38}, "sites": [["Bi", "6c", 0, 0, 0.3984], ["Te", "3a", 0, 0, 0], ["Te", "6c", 0, 0, 0.2137]], "starting_structure": "a measured one from the Crystallography Open Database"}, "defect_in_r²SCAN+rVV10": {"supercell_vectors_Å": [[-10.987, 3.806, 0.0], [-2.197, 6.344, -10.46], [-2.197, -8.881, -10.46]], "the_16_nearest_atoms_from_the_guest_by_charge_Å": {"+3": [["Te", -2.06, 1.26, 1.48], ["Te", 2.06, -1.27, -1.48], ["Te", -0.01, 2.41, -1.5], ["Te", 0.02, -2.41, 1.5], ["Te", -2.15, -1.23, -1.42], ["Te", 2.15, 1.22, 1.42], ["Bi", -0.03, -0.03, -3.42], ["Bi", 0.03, 0.02, 3.42], ["Te", -4.41, -2.51, 1.36], ["Te", 4.41, 2.5, -1.36], ["Te", -4.45, 2.52, -1.4], ["Te", 4.45, -2.52, 1.4], ["Te", -0.02, -5.14, -1.4], ["Te", 0.02, 5.14, 1.4], ["Bi", 4.39, 0.07, -3.11], ["Bi", -4.39, -0.07, 3.12]], "0": [["Te", 0.07, 0.0, -2.46], ["Bi", -2.43, -1.39, -0.31], ["Bi", 2.42, -1.46, -0.22], ["Bi", 0.04, 2.83, -0.16], ["Te", -2.0, 1.21, 1.73], ["Te", 2.06, 1.18, 1.75], ["Te", 0.01, -2.4, 1.74], ["Bi", 0.03, -0.01, 4.09], ["Te", -2.15, 3.89, -2.0], ["Te", -4.4, 0.12, -2.1], ["Te", 4.46, 0.05, -2.0], ["Te", 2.21, -3.84, -2.1], ["Te", 2.29, 3.87, -1.96], ["Te", -2.22, -3.89, -2.07], ["Bi", -4.31, 2.54, -0.28], ["Bi", 4.36, 2.49, -0.21]]}}}, "notes": {"on all the methods": ["Charges from +6 to −4 were calculated, in a supercell of 50 atoms whose images lie 11.6 Å apart. There, at one mean-value k-point, away from Γ, VASP relaxed 337 defect structures with PBEsol, and then, with r²SCAN+rVV10, the best at each charge that the defect held. A relaxation stops, often at its first step in the second functional, once it is predicted to gain under 4 meV more in the first or 8 meV in the second (16 after its first step), and that gain is counted. One that runs out of steps may have up to 50 meV left. The size correction (after Kumagai and Oba) uses a static permittivity of 23 to 103 by axis. Of the structures in PBEsol, 240 began from random places, at charges of +6, +5, +4, +3, +2, +1, 0, −1, −2 and −3, and two of these came to no usable end. An earlier best structure at each such charge was also relaxed further in PBEsol, towards a tolerance of 0.2 meV. Where PBEsol left other forms near the best there, the lowest few were relaxed in r²SCAN+rVV10 too. Last, twelve in PBEsol began from the best structure of a nearby charge. That stage, with its finds carried to nearby charges, lowered the first supercell's own state by 0.07 eV at +6 and 0.08 eV at +2. Since the first supercell's size can decide between close structures, two more of them, at charges of +3 and 0, were relaxed in r²SCAN+rVV10 in a larger one too. So were three that came of relaxing a winner's structure at a nearby charge in the first supercell, at charges of +1, −1 and −2. For the charge 0 such a structure lies 0.24 eV (28% of HSE06's gap) below the earlier choice there, and 0.04 eV below it in the first supercell. It takes that one's place in both cells. For the charge −1 such a structure lies 0.13 eV (15% of HSE06's gap) below the earlier choice there, and 0.06 eV above it in the first supercell. It began from a structure that had won at 0, and takes the earlier one's place in both cells. A structure that was replaced didn't go on to the hybrids, in which it could be the lower.", "Only its likeliest places and some random ones were calculated, so a lower one may have been missed.", "A guest that takes a host atom's site, and leaves that atom between the others, can count as this defect too, but the search often misses such forms. The values aren't compared with those of the two as separate defects, which may cost less.", "Only the nearest neighbours are listed, so longer bonds may be left out.", "Every value leaves out spin–orbit coupling, which in r²SCAN+rVV10 narrows the host's gap by 0.60 eV (88%). It is strong in the 5d shell of W, so any level or spin that involves that shell is less sure.", "The host was relaxed with its symmetry kept. On a coarser k-mesh that both codes took, VASP's gap with the supercell's PAW files differs from our DFT code's in HSE06 by −0.060 eV (−7.1%), and in DD-RSH-CAM by −0.023 eV (−3.4%). The conduction-band bottom is set by our DFT code's gap, so depths below it from VASP's cells would change by as much against VASP's own.", "DD-RSH-CAM's share of exact exchange comes from the electronic permittivity in r²SCAN, and wasn't made self-consistent. Fitted to the screening in the random-phase approximation on r²SCAN's bands, its inverse range is 1.16 Å⁻¹.", "Spin–orbit coupling closes the host's gap in r²SCAN, or nearly does, and may invert its bands, so that gap's change may understate how far the edges move.", "The search can still miss a lower structure. In 91 settled defects of a random sample, twelve further random starting structures at each charge that they held lowered the least energy at some Fermi level by over 0.1 eV in 11, in r²SCAN's first supercell. The median of those falls was 0.4 eV (17% of the gap), and the largest 1.9 eV. Counting unstable charges too, 27 of 424 states fell by over 0.1 eV. This record's search had one more round than was tested there, and how often that still misses a structure wasn't measured.", "At a charge of +6 and +2, the search's last stage replaced its earlier state, for a gain of under 0.5 eV. That earlier state could still be the lower in a larger supercell or a hybrid.", "To scale any error here, 0.1 eV is 12% of this crystal's gap in HSE06. The tests and other runs of ours that the methods' notes cite mostly used earlier builds of the programs."], "on r²SCAN+rVV10": ["Aligned by the mean electrostatic potential, HSE06's valence-band top lies 0.18 eV below r²SCAN+rVV10's, and its conduction-band bottom level with r²SCAN+rVV10's, whose gap is 0.66 eV with the supercell's settings. Unless it is said below, a deep level stays put while those edges move, so its depth changes by that edge's shift.", "With r²SCAN+rVV10, VASP also relaxed the states that are stable or nearly so in a larger supercell, of 95 atoms whose images lie 15.2 Å apart, and corrected them likewise. That changed their energies by +0.13 eV at +5, +0.10 eV at +4, −0.01 eV at +3, +0.08 eV at +2, +0.14 eV at +1, −0.19 eV at 0 and −0.14 eV at −1. In that cell they and the perfect crystal were last relaxed with four k-points in place of one, which by itself changed their energies by up to 0.12 eV. But at +5 the run with four can't be used, as it didn't finish, moved the far atoms too or brought one of the defect's levels into a band. So the energy there is less sure, and takes that change from the nearest charge that has its own. The results include those changes, while the structures and the relaxation that follows a capture are the first cell's. Any other charge takes the change of the nearest one that was repeated, or of that one's earlier structure where the larger cell chose another. Counting from the valence-band top, and with the structures that the larger cell chose, the first cell alone gave (+4/+3) at 0.02 eV; (+3/+2) at 0.59 eV; (+2/+1) at 0.73 eV; (+1/0) not settled.", "The level (+3/0) takes more than one electron at once (negative U), and there the charge +2 lies 0.01 eV higher and +1 lies 0.12 eV higher. No negative state was found to be stable in the gap (though the crossing (0/−1) lies only 0.25 eV inside the conduction band).", "At a charge of +3, with three unpaired electrons and 90% of the atoms' spin on one W, it has 6 Te at 2.84 Å and 2 Bi at 3.42 Å. At a charge of 0, it has 4 Te at 2.46 to 2.96 Å and 3 Bi at 2.83 Å.", "At a charge of +6 it or the atoms near it can rearrange, but the best such structure that was found misses being stable by 0.47 eV where it comes nearest: it has 4 Te at 2.52 to 2.55 Å.", "At a charge of 0 the defect can capture a hole from the valence-band top, which frees 0.56 eV. The atoms then rearrange, by 54.4 amu^½ Å in mass-weighted distance, and give 0.51 eV to phonons. Of that relaxation, 0.05 eV is the correction for the cell's size, mostly for the ions' polarisation beyond it. The motion and its forces are only those within the cell. An atom moves by 1.5 Å or more, even to the nearest copy of the final structure. Any error in HSE06's gap passes into these energies. So this capture's relaxation probably includes a step from one well to another, which one pair of parabolas doesn't describe, and no phonon energy, Huang–Rhys factor, barrier or width is given. This capture is at the level (+1/0), 0.56 eV above the valence-band top and 0.28 eV below the conduction-band bottom. That isn't among the levels above, since the state at a charge of +1 misses being stable by 0.12 eV where it comes nearest. In that state, with one unpaired electron and 78% of the atoms' spin on one W, it has 6 Te at 2.75 to 2.97 Å and 1 Bi at 2.84 Å. This isn't the light of a transition within W's own d or f shells, which wasn't calculated. In our tests of an earlier version of this method in GaN, emission peaks were 0.15 to 0.9 eV too low, or 4 to 26% of its gap. In r²SCAN+rVV10 a larger supercell with four k-points makes the relaxation energy 43% lower. With those four the defect's level is a partly filled band, which can hide a real Jahn–Teller distortion, so that cell's value may itself be too low. Neither cell's value is known to be right. This capture's own is the first cell's, so it and the distance, Huang–Rhys factor, barrier and emission that go with it can't be trusted. The zero-phonon line doesn't depend on it.", "Where W has a partly filled d or f shell, its levels are less sure, since r²SCAN misplaces such a shell.", "With the Fermi level at the valence-band top, the formation energy is 7.96 eV at a charge of −4. By these runs that charge is never stable, and in a larger cell the defect may not keep it.", "The chemical potentials rest on energies at 0 K in r²SCAN+rVV10, by our DFT code, of the elements, the host and any competing phases, each relaxed within its symmetry and searched for lower magnetic states in small cells. Those phases were picked from lists of known and predicted crystals by earlier calculations and learned potentials' estimates, so one may have been missed. Unmeasured cells that seem to be only the host with a little of the guest weren't counted."], "on HSE06": ["Our DFT code then relaxed the perfect cell and 15 of the defect's structures in HSE06, on the same lattice but without dispersion forces. The perfect cell's atoms moved by up to 0.03 Å, which gained 0.03 eV, and the defect's structures were given the same moves beforehand. The valence-band top and the gap of 0.86 eV are HSE06's by our DFT code for the crystal's own cell, whose atoms were relaxed likewise, but on a k-mesh and with its symmetry kept. That widened the gap by 0.02 eV.", "At each structure's end our DFT code searched for a lower electronic state, with the net spin free. The atoms were held in that search, so it can miss a state that is lower only once they have moved. For the states that count it found none more than 0.03 eV lower.", "With r²SCAN+rVV10, VASP also relaxed the states that are stable or nearly so in a larger supercell, of 95 atoms whose images lie 15.2 Å apart, and corrected them likewise. That changed their energies by +0.13 eV at +5, +0.10 eV at +4, −0.01 eV at +3, +0.08 eV at +2, +0.14 eV at +1, −0.19 eV at 0 and −0.14 eV at −1. In that cell they and the perfect crystal were last relaxed with four k-points in place of one, which by itself changed their energies by up to 0.12 eV. But at +5 the run with four can't be used, as it didn't finish, moved the far atoms too or brought one of the defect's levels into a band. So the energy there is less sure, and takes that change from the nearest charge that has its own. HSE06 wasn't run in that cell, and its energies at those charges are given the same changes. Any other charge takes the change of the nearest one that was repeated, or of that one's earlier structure where the larger cell chose another.", "As the Fermi level rises through the gap, the defect's charge seems to go from +3 to 0. (+3/0) isn't settled: at a charge of +1, a further electron may well be held like the one before it, but this method can't show by how much. The charge of 0 may not be stable at all, since the state at a charge of +1 may lie lower. No negative state was found to be stable in the gap (though the crossing (0/−1) lies only 0.29 eV inside the conduction band).", "Counting from the valence-band top, the study from r²SCAN+rVV10's energies, in HSE06's gap of 0.84 eV on r²SCAN's structure, has (+3/0) at 0.68 eV.", "At a charge of +3, with three unpaired electrons and 75% of the atoms' spin on one W, it has 6 Te at 2.83 Å and 2 Bi at 3.43 Å. At a charge of 0, it has 4 Te at 2.45 to 2.95 Å and 3 Bi at 2.83 Å.", "At a charge of +6 it can rearrange, but the best such structure that was found misses being stable by 0.65 eV where it comes nearest: it has 4 Te at 2.51 to 2.54 Å.", "The defect's own relaxation in HSE06 gained 0.05 eV at +6, 0.05 eV at +5, 0.03 eV at +4, 0.02 eV at +3, 0.03 eV at +2, 0.03 eV at +1, 0.02 eV at 0, 0.02 eV at −1, 0.05 eV at −2, 0.04 eV at −3 and 0.09 eV at −4.", "Where W has a partly filled d or f shell, its levels are less sure, since its starting structures and spins come from semilocal functionals, and a hybrid too can misplace such a shell.", "These further numbers aren't settled. By HSE06's own states, at +6, +5, +4, +3, +2, +1, 0, −1, −2, −3 and −4, (+3/0) lies 0.12 eV below the conduction-band bottom, and (+2/+1) lies 0.00 eV inside the conduction band."], "on DD-RSH-CAM": ["Our DFT code then relaxed the perfect cell and 15 of the defect's structures in DD-RSH-CAM, on the same lattice but without dispersion forces. The perfect cell's atoms hardly moved. The valence-band top and the gap of 0.70 eV are DD-RSH-CAM's by our DFT code for the crystal's own cell, whose atoms were relaxed likewise, but on a k-mesh and with its symmetry kept. That hardly changed the gap. DD-RSH-CAM's share of exact exchange falls from 100% at short range to 4% at long range, which is the inverse of the crystal's electronic permittivity, and is half way between at 0.4 Å.", "At each structure's end our DFT code searched for a lower electronic state, with the net spin free. The atoms were held in that search, so it can miss a state that is lower only once they have moved. For the states that count it found none more than 0.03 eV lower.", "With r²SCAN+rVV10, VASP also relaxed the states that are stable or nearly so in a larger supercell, of 95 atoms whose images lie 15.2 Å apart, and corrected them likewise. That changed their energies by +0.13 eV at +5, +0.10 eV at +4, −0.01 eV at +3, +0.08 eV at +2, +0.14 eV at +1, −0.19 eV at 0 and −0.14 eV at −1. In that cell they and the perfect crystal were last relaxed with four k-points in place of one, which by itself changed their energies by up to 0.12 eV. But at +5 the run with four can't be used, as it didn't finish, moved the far atoms too or brought one of the defect's levels into a band. So the energy there is less sure, and takes that change from the nearest charge that has its own. DD-RSH-CAM wasn't run in that cell, and its energies at those charges are given the same changes. Any other charge takes the change of the nearest one that was repeated, or of that one's earlier structure where the larger cell chose another.", "As the Fermi level rises through the gap, the defect's charge seems to go from +3 to +2, then 0. (+3/+2) lies 0.65 eV above the valence-band top and 0.05 eV below the conduction-band bottom. (+2/0) isn't settled: at a charge of +1, a further electron may well be held like the one before it, but this method can't show by how much. Whatever that state's energy, the charges +2 and 0 cross 0.65 eV above the valence-band top and 0.04 eV below the conduction-band bottom. The charge of 0 may not be stable at all, since the state at a charge of +1 may lie lower. No negative state was found to be stable in the gap (though the crossing (0/−1) lies only 0.27 eV inside the conduction band).", "Counting from the valence-band top, the study from r²SCAN+rVV10's energies, in HSE06's gap of 0.8 eV, has (+3/0) at 0.68 eV. That puts (+3/0) 0.16 eV below HSE06's conduction-band bottom.", "At a charge of +3, with three unpaired electrons and 76% of the atoms' spin on one W, it has 6 Te at 2.84 Å and 2 Bi at 3.42 Å. At a charge of +2, with two unpaired electrons and 77% of the atoms' spin on one W, it has 6 Te at 2.75 to 2.98 Å and 1 Bi at 2.89 Å. At a charge of 0, it has 4 Te at 2.45 to 2.95 Å and 3 Bi at 2.83 Å.", "The defect's own relaxation in DD-RSH-CAM gained 0.01 eV at +6, 0.01 eV at +5, 0.01 eV at +4, 0.01 eV at +3, 0.01 eV at +2, 0.01 eV at +1, 0.01 eV at 0, 0.01 eV at −1, 0.01 eV at −2, 0.01 eV at −3 and 0.02 eV at −4.", "Where W has a partly filled d or f shell, its levels are less sure, since its starting structures and spins come from semilocal functionals, and a hybrid too can misplace such a shell.", "These further numbers aren't settled. By DD-RSH-CAM's own states, at +6, +5, +4, +3, +2, +1, 0, −1, −2, −3 and −4, (+2/+1) lies 0.02 eV inside the conduction band."]}, "run_times": ["HSE06 single point, with a search for lower states, in our DFT code (50 atoms): 452 s on 8 vCPUs (Intel Xeon).", "HSE06 relaxation, with a search for lower states, in our DFT code, 16 runs (50 to 51 atoms): 480 to 2,583 s each on 8 vCPUs (AMD EPYC, Intel Xeon).", "HSE06 band edges of the host in our DFT code, 2 runs (5 atoms): 8 to 10 s each on 16 vCPUs (AMD EPYC).", "HSE06 relaxation of the host's own cell in our DFT code (5 atoms): 56 s on 8 vCPUs (Intel Xeon).", "DD-RSH-CAM single point, with a search for lower states, in our DFT code (50 atoms): 494 s on 8 vCPUs (AMD EPYC).", "DD-RSH-CAM relaxation, with a search for lower states, in our DFT code, 16 runs (50 to 51 atoms): 234 to 4,578 s each on 8 vCPUs (AMD EPYC, Intel Xeon).", "DD-RSH-CAM band edges of the host in our DFT code (5 atoms): 10 s on 16 vCPUs (AMD EPYC).", "DD-RSH-CAM relaxation of the host's own cell in our DFT code (5 atoms): 15 s on 8 vCPUs (AMD EPYC).", "HSE06 single point of a reference in our DFT code (1 atoms): 14 s on 8 vCPUs (AMD EPYC).", "r²SCAN+rVV10 single point, with a search for lower states, in our DFT code, 3 runs (50 to 51 atoms): 40 to 85 s each on 8 vCPUs (AMD EPYC).", "r²SCAN+rVV10 single point of a reference in our DFT code (1 atoms): 5 s on 8 vCPUs (Intel Xeon)."]}